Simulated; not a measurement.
{"layers_of": "CH3", "formula": "CH3", "series": "Only the coverage changes.", "face": "RhAl(110)", "about": "Part of a network of reactions for the thermal atomic layer deposition of RhAl on itself. The slab was cut from the crystal at rev-vdW-DF2's lattice (a = 2.990 Å), and is 6.4 Å thick, with its lowest 50% of atoms held and Al and Rh outermost. In rev-vdW-DF2 it had the lowest surface energy of 8 endings of 5 low-index faces that aren't polar, each in its smallest cell, at chemical potentials midway between those of the film's equilibria with its two neighbouring solids. In rev-vdW-DF2's tests of this slab with Cl, CO and an adatom, a finer k-mesh than the energies' moved an energy of adsorption by up to 0.04 eV (2.3%), a wider cell (where the site was the same) by 0.009 eV (0.5%), and more held layers by 0.06 eV (3.7%), where the percentages are of those energies' mean size.", "method": "Plane-wave PAW DFT in our DFT code. rev-vdW-DF2 made the structures and vibrations, from starts that learned potentials proposed, and r²SCAN+rVV10, optB88-vdW and RPBE are single points on those structures. optB88-vdW is close kin to rev-vdW-DF2, so their agreement shows little. RPBE has no dispersion, so it binds large fragments too weakly, to the slab and to each other. A star marks what is adsorbed. Energies are electronic, with no zero-point energy unless they say so. PET-MAD ran with D3 dispersion. The slab is Al32Rh32, with its lowest 32 atoms held, in a cell of 1.01 nm² by 22.5 Å, with a dipole correction. Its k-mesh is 2×2 shifted for structures and 3×3 for energies, which are extrapolated from a Gaussian smearing of 0.2 eV. Each energy had a search for lower electronic states. rev-vdW-DF2's also tested for a magnet, and the other methods have spin only where it found one. Each layer is the lowest that was found with every copy whole and touching the slab, and with no atom of the slab over about 1.8 Å from its site. It has to repeat with the cell, so an order that doesn't fit is missed. Copies may not come within bonding distance, of about 1.25 single bonds, except by metal, Si or B atoms, or as bare P. Nothing here tests a layer against breaking up, or against a compound of the film.", "known_errors": ["Against 9 binding energies of H, O and small molecules on Ru, Rh and Ir, derived from measurements, the mean absolute error was 0.33 eV (29% of the mean size) in rev-vdW-DF2, 0.49 (43%) in r²SCAN+rVV10, 0.33 (29%) in optB88-vdW and 0.29 (25%) in RPBE. In rev-vdW-DF2, all of them were too strong. RPBE's error is mostly that of NH₃ and two alkanes, which it binds too weakly or not at all. In rev-vdW-DF2, 7 differences between them of over 0.2 eV (0.61 on average) were 25% off, and 100% had the right sign. So rev-vdW-DF2 missed our pass mark (0.2 eV and 25%, with differences under 50% off and 85% right in sign). Trends between faces are barely tested. No measured case had a halogen, a precursor or a large ligand, or was on Mo or a compound.", "Against the 7 densest layers seen in vacuum on Ru and Rh, the mean absolute error was 0.10 of a layer (17% of the mean size) in rev-vdW-DF2, 0.14 (23%) in r²SCAN+rVV10, 0.10 (17%) in optB88-vdW and 0.08 (14%) in RPBE. Ours end where one more molecule binds by under 30 kT, partly at assumed temperatures, and Cl's and Br's were 56% and 31% too dense in rev-vdW-DF2, though slow sticking may limit the measured ones. Against 2 measured falls of binding with coverage on Ru, the mean absolute error was 0.18 eV (41% of the mean size) in rev-vdW-DF2, 0.15 (34%) in r²SCAN+rVV10, 0.18 (40%) in optB88-vdW and 0.07 (16%) in RPBE. So rev-vdW-DF2 met our pass mark (20% in the layers, and 0.2 eV and 50% in the falls). No measured case was of a large ligand, or on Mo or a compound.", "For 42 random fragments and faces, a search twice as long from another seed differed by 0.010 eV a copy on average over 216 counts (4% of their mean change with coverage), and 0.24 at worst, where no atom of the slab had moved by over 0.8 Å. Where one had, it was 0.037 eV a copy on average over 69 counts (11% of their mean change with coverage), and 0.23 at worst.", "In 54 random cases with no spin in the narrower cells, VASP's r²SCAN+rVV10 gave the changes in a copy's mean energy with coverage within 0.011 eV of this program's on average (2.4% of their mean size), and 0.05 eV at worst."], "search": "At each count the learned potential PET-MAD began 48 to 96 relaxations, of ordered and random arrangements and of changes to the lowest. Another learned potential also ranked the lowest, with short anneals. DFT relaxed up to 5 of each count, and a lower one may exist.", "reaction": "CH3(g) → CH3*", "how_to_read": "A further copy's energy is the mean for those added since the row before. Structures have z from the clean slab's highest atom, and leave out H. Distances between copies leave out H. Only the last listed copy vibrates, with everything else still, and it needn't be a typical one.", "clean_face_in_rev-vdW-DF2": {"sides_Å": [[10.36, 0.0], [-3.45, 9.76]], "repeats_of_its_smallest_cell": 8, "work_function_eV": 5.05, "highest_atoms_Å": "Al 6.90 6.10 -2.19; Al 1.73 6.10 -2.19; Al 5.18 3.66 -2.19; Al 8.63 1.22 -2.19; Al 0.00 3.66 -2.19; Al 3.45 1.22 -2.19; Al 3.45 8.54 -2.19; Al -1.73 8.54 -2.19; Rh 4.32 6.10 -2.25; Rh -0.86 6.10 -2.25; Rh 2.59 3.66 -2.25; Rh 6.04 1.22 -2.25; Rh 7.77 3.66 -2.25; Rh 0.86 1.22 -2.25; Rh 0.86 8.54 -2.25; Rh 6.04 8.54 -2.25; Al 5.18 7.32 0.00; Al 0.00 7.32 0.00; Al 3.45 4.88 0.00; Al 6.91 2.44 0.00; Al -1.72 4.88 0.00; Al 1.73 2.44 0.00; Al 5.18 0.00 0.00; Al 0.00 0.00 0.00; Rh 6.04 4.88 -0.18; Rh 0.87 4.88 -0.19; Rh 4.32 2.44 -0.19; Rh 7.77 0.00 -0.19; Rh -0.86 2.44 -0.18; Rh 2.59 0.00 -0.19; Rh 2.59 7.32 -0.19; Rh -2.59 7.32 -0.19"}, "layers": [{"copies": 1, "per_nm²": 1.0, "each_further_copy_eV": {"rev-vdW-DF2": -1.93, "r²SCAN+rVV10": -1.9, "optB88-vdW": -1.83, "RPBE": -1.36, "range": "0.57 eV, 32% of their mean size (0.10 eV without RPBE)", "signs": "agree"}, "in_rev-vdW-DF2": {"copies_by_their_bonds": {"C to 1 Al and 2 Rh": 1}, "bonds_to_the_slab_Å": {"C–Al": "2.21", "C–Rh": "2.44"}, "mean_bader_charge_e": -0.5, "work_function_eV": 4.73, "largest_move_of_a_slab_atom_Å": 0.11, "the_last_copy's_wavenumbers_cm-1": "141 200 314 378 470 567 1161 1342 1345 2825 2873 2899", "structure_Å": "C 0.59 3.24 1.69"}}, {"copies": 3, "per_nm²": 3.0, "each_further_copy_eV": {"rev-vdW-DF2": -1.88, "r²SCAN+rVV10": -1.81, "optB88-vdW": -1.82, "RPBE": -1.33, "range": "0.55 eV, 32% of their mean size (0.07 eV without RPBE)", "signs": "agree"}, "mean_of_all_copies_eV": {"rev-vdW-DF2": -1.9, "r²SCAN+rVV10": -1.84, "optB88-vdW": -1.82, "RPBE": -1.34}, "in_rev-vdW-DF2": {"copies_by_their_bonds": {"C to 1 Al and 2 Rh": 2, "C to 1 Rh": 1}, "bonds_to_the_slab_Å": {"C–Al": "2.19", "C–Rh": "2.18 to 2.54"}, "to_the_nearest_other_copy_Å": "3.60 to 3.83", "mean_bader_charge_e": -0.43, "work_function_eV": 4.44, "largest_move_of_a_slab_atom_Å": 0.12, "the_last_copy_is_bonded": "C to 1 Al and 2 Rh", "the_last_copy's_wavenumbers_cm-1": "125 207 321 371 477 548 1154 1339 1356 2822 2877 2929", "structure_Å": "C 4.14 0.79 1.68; C 6.35 4.87 2.09; C 7.88 1.63 1.67"}}, {"copies": 5, "per_nm²": 4.9, "each_further_copy_eV": {"rev-vdW-DF2": -1.86, "r²SCAN+rVV10": -1.79, "optB88-vdW": -1.8, "RPBE": -1.27, "range": "0.59 eV, 35% of their mean size (0.07 eV without RPBE)", "signs": "agree"}, "mean_of_all_copies_eV": {"rev-vdW-DF2": -1.88, "r²SCAN+rVV10": -1.82, "optB88-vdW": -1.81, "RPBE": -1.31}, "in_rev-vdW-DF2": {"copies_by_their_bonds": {"C to 1 Al and 1 Rh": 4, "C to 1 Rh": 1}, "bonds_to_the_slab_Å": {"C–Al": "2.18 to 2.55", "C–Rh": "2.18 to 2.46"}, "to_the_nearest_other_copy_Å": "3.64 to 3.79", "mean_bader_charge_e": -0.44, "work_function_eV": 4.22, "largest_move_of_a_slab_atom_Å": 0.13, "the_last_copy_is_bonded": "C to 1 Al and 1 Rh", "the_last_copy's_wavenumbers_cm-1": "118 204 321 357 493 543 1148 1344 1363 2834 2891 2934", "structure_Å": "C -2.47 8.94 1.69; C 9.69 4.09 1.71; C 3.40 2.46 1.93; C 6.03 4.98 2.10; C 4.24 8.13 1.70"}}, {"copies": 6, "per_nm²": 5.9, "each_further_copy_eV": {"rev-vdW-DF2": -1.75, "r²SCAN+rVV10": -1.44, "optB88-vdW": -1.79, "RPBE": -1.26, "range": "0.53 eV, 34% of their mean size (0.35 eV without RPBE)", "signs": "agree"}, "mean_of_all_copies_eV": {"rev-vdW-DF2": -1.86, "r²SCAN+rVV10": -1.76, "optB88-vdW": -1.81, "RPBE": -1.3}, "in_rev-vdW-DF2": {"copies_by_their_bonds": {"C to 1 Rh": 4, "C to 1 Al and 1 Rh": 2}, "bonds_to_the_slab_Å": {"C–Al": "2.18", "C–Rh": "2.17 to 2.47"}, "to_the_nearest_other_copy_Å": "3.36 to 3.66", "mean_bader_charge_e": -0.33, "work_function_eV": 4.5, "largest_move_of_a_slab_atom_Å": 0.15, "the_last_copy_is_bonded": "C to 1 Rh", "the_last_copy's_wavenumbers_cm-1": "70 133 163 412 680 702 1135 1394 1411 2942 3024 3029", "structure_Å": "C 4.20 8.11 1.69; C 4.08 2.37 2.11; C 6.13 5.04 2.11; C -2.47 8.98 1.69; C 9.39 2.28 2.11; C 1.11 4.93 2.11"}}, {"copies": 8, "per_nm²": 7.9, "each_further_copy_eV": {"rev-vdW-DF2": -1.63, "r²SCAN+rVV10": -1.42, "optB88-vdW": -1.6, "RPBE": -0.93, "range": "0.70 eV, 50% of their mean size (0.21 eV without RPBE)", "signs": "agree"}, "mean_of_all_copies_eV": {"rev-vdW-DF2": -1.8, "r²SCAN+rVV10": -1.67, "optB88-vdW": -1.76, "RPBE": -1.21}, "in_rev-vdW-DF2": {"copies_by_their_bonds": {"C to 1 Rh": 8}, "bonds_to_the_slab_Å": {"C–Rh": "2.18 to 2.19"}, "to_the_nearest_other_copy_Å": "3.22", "mean_bader_charge_e": -0.24, "work_function_eV": 4.65, "largest_move_of_a_slab_atom_Å": 0.1, "the_last_copy's_wavenumbers_cm-1": "106 213 238 400 648 728 1154 1389 1401 2936 3013 3016", "structure_Å": "C -2.10 6.97 2.01; C 4.80 2.10 2.02; C 5.57 5.22 2.02; C 2.11 0.34 2.02; C 2.12 7.66 2.02; C 9.01 2.78 2.02; C 8.26 -0.35 2.02; C 1.35 4.53 2.02"}}, {"copies": 9, "per_nm²": 8.9, "each_further_copy_eV": {"rev-vdW-DF2": -0.94, "r²SCAN+rVV10": -1.11, "optB88-vdW": -0.81, "RPBE": 0.1, "range": "1.21 eV, 164% of their mean size (0.30 eV without RPBE)", "signs": "differ, but only by RPBE's"}, "mean_of_all_copies_eV": {"rev-vdW-DF2": -1.71, "r²SCAN+rVV10": -1.61, "optB88-vdW": -1.65, "RPBE": -1.06}, "in_rev-vdW-DF2": {"copies_by_their_bonds": {"C to 1 Rh": 5, "C to 1 Al and 1 Rh": 3, "C to 1 Al and 1 Rh; H to 1 Al": 1}, "bonds_to_the_slab_Å": {"C–Al": "2.12 to 2.46", "C–Rh": "2.16 to 2.44", "H–Al": "2.02"}, "to_the_nearest_other_copy_Å": "2.73 to 3.20", "mean_bader_charge_e": -0.35, "work_function_eV": 4.3, "largest_move_of_a_slab_atom_Å": 0.23, "the_last_copy_is_bonded": "C to 1 Rh", "the_last_copy's_wavenumbers_cm-1": "185 253 289 400 653 721 1151 1408 1412 2958 3023 3072", "structure_Å": "C 6.92 7.73 1.85; C 4.08 2.55 2.09; C 3.28 6.15 1.85; C 7.49 1.39 1.81; C 0.12 5.47 1.89; C 0.16 2.29 1.84; C -0.91 9.50 2.05; C 2.15 8.64 1.81; C 6.54 4.64 2.01"}}, {"copies": 10, "per_nm²": 9.9, "each_further_copy_eV": {"rev-vdW-DF2": -0.8, "r²SCAN+rVV10": -0.72, "optB88-vdW": -0.69, "RPBE": 0.13, "range": "0.93 eV, 159% of their mean size (0.11 eV without RPBE)", "signs": "differ, but only by RPBE's"}, "mean_of_all_copies_eV": {"rev-vdW-DF2": -1.62, "r²SCAN+rVV10": -1.52, "optB88-vdW": -1.56, "RPBE": -0.94}, "in_rev-vdW-DF2": {"copies_by_their_bonds": {"C to 1 Rh": 6, "C to 1 Al and 1 Rh": 2, "C to 1 Al and 1 Rh; H to 1 Al": 2}, "bonds_to_the_slab_Å": {"C–Al": "2.23 to 2.32", "C–Rh": "2.16 to 2.27", "H–Al": "2.01"}, "to_the_nearest_other_copy_Å": "2.79 to 3.05", "mean_bader_charge_e": -0.32, "work_function_eV": 4.31, "largest_move_of_a_slab_atom_Å": 0.22, "the_last_copy_is_bonded": "C to 1 Al and 1 Rh; H to 1 Al", "the_last_copy's_wavenumbers_cm-1": "278 316 369 389 691 766 1259 1367 1442 2807 3060 3142", "structure_Å": "C 2.13 0.19 1.99; C 4.46 9.82 2.08; C 6.92 3.78 1.80; C 0.28 5.13 1.93; C -0.27 2.18 1.93; C 3.45 3.54 1.80; C 8.24 7.13 1.99; C 2.45 7.26 2.08; C 4.96 1.20 1.81; C 5.41 6.12 1.81"}}, {"copies": 11, "per_nm²": 10.9, "each_further_copy_eV": {"rev-vdW-DF2": 0.28, "r²SCAN+rVV10": 0.34, "optB88-vdW": 0.46, "RPBE": 1.26, "range": "0.98 eV, 168% of their mean size (0.18 eV without RPBE)", "signs": "agree"}, "mean_of_all_copies_eV": {"rev-vdW-DF2": -1.44, "r²SCAN+rVV10": -1.35, "optB88-vdW": -1.37, "RPBE": -0.74}, "in_rev-vdW-DF2": {"copies_by_their_bonds": {"C to 1 Rh": 7, "C to 1 Al and 1 Rh; H to 1 Al": 4}, "bonds_to_the_slab_Å": {"C–Al": "2.27 to 2.30", "C–Rh": "2.15 to 2.22", "H–Al": "2.00 to 2.02"}, "to_the_nearest_other_copy_Å": "2.56 to 3.37", "mean_bader_charge_e": -0.32, "work_function_eV": 4.13, "largest_move_of_a_slab_atom_Å": 0.33, "the_last_copy_is_bonded": "C to 1 Rh", "the_last_copy's_wavenumbers_cm-1": "322 344 420 475 668 748 1195 1436 1437 2982 3071 3079", "structure_Å": "C 6.20 4.98 2.05; C -0.90 9.59 2.05; C -0.06 5.54 1.76; C 8.28 2.76 1.76; C 1.88 8.36 1.76; C 4.85 9.39 1.96; C 7.36 7.61 1.92; C 3.33 3.15 1.99; C 0.43 2.21 1.77; C 3.25 6.19 1.77; C 5.41 1.67 1.89"}}, {"copies": 12, "per_nm²": 11.9, "each_further_copy_eV": {"rev-vdW-DF2": 0.46, "r²SCAN+rVV10": 0.48, "optB88-vdW": 0.64, "RPBE": 1.47, "range": "1.01 eV, 132% of their mean size (0.18 eV without RPBE)", "signs": "agree"}, "mean_of_all_copies_eV": {"rev-vdW-DF2": -1.29, "r²SCAN+rVV10": -1.2, "optB88-vdW": -1.21, "RPBE": -0.56}, "in_rev-vdW-DF2": {"copies_by_their_bonds": {"C to 1 Al and 1 Rh": 4, "C to 1 Al and 1 Rh; H to 1 Al": 4, "C to 1 Rh": 4}, "bonds_to_the_slab_Å": {"C–Al": "2.31 to 2.43", "C–Rh": "2.16 to 2.18", "H–Al": "1.97"}, "to_the_nearest_other_copy_Å": "2.50 to 2.89", "mean_bader_charge_e": -0.33, "work_function_eV": 4.07, "largest_move_of_a_slab_atom_Å": 0.24, "the_last_copy_is_bonded": "C to 1 Al and 1 Rh; H to 1 Al", "the_last_copy's_wavenumbers_cm-1": "322 360 443 498 694 826 1286 1367 1471 2961 3027 3139", "structure_Å": "C 5.47 9.29 1.81; C 0.05 5.89 1.69; C 6.61 0.48 1.81; C 7.82 7.13 2.05; C 4.26 2.63 2.05; C 5.23 5.89 1.69; C 2.64 7.13 2.05; C 0.29 9.29 1.81; C 9.44 2.63 2.05; C 6.85 3.87 1.69; C 1.43 0.48 1.81; C 1.67 3.87 1.69"}}, {"copies": 13, "per_nm²": 12.9, "mean_of_all_copies_eV": {"rev-vdW-DF2": -1.0, "r²SCAN+rVV10": -0.88, "optB88-vdW": -0.95, "RPBE": -0.29}, "in_rev-vdW-DF2": {"copies_by_their_bonds": {"C to 1 Rh": 5, "C to 1 Al": 2, "C to 1 Al and 1 Rh": 2, "C to 2 Al and 1 Rh; H to 1 Al": 2, "C to 1 Al and 1 Rh; H to 1 Al": 2}, "bonds_to_the_slab_Å": {"C–Al": "2.09 to 2.54", "C–Rh": "2.13 to 2.25", "H–Al": "1.83 to 1.98"}, "to_the_nearest_other_copy_Å": "2.48 to 2.94", "mean_bader_charge_e": -0.42, "work_function_eV": 4.32, "largest_move_of_a_slab_atom_Å": 1.3, "the_last_copy_is_bonded": "C to 1 Rh", "the_last_copy's_wavenumbers_cm-1": "311 415 419 461 646 697 1194 1439 1447 3084 3141 3195", "structure_Å": "C 2.76 4.23 3.08; C 2.15 0.36 2.22; C 0.04 5.60 1.63; C 8.26 3.15 1.61; C 6.91 0.30 1.91; C -2.29 7.35 2.01; C 4.74 2.28 1.98; C 0.53 2.65 1.61; C 5.28 7.42 3.38; C 5.88 4.94 2.07; C 0.71 8.87 1.36; C 9.35 0.03 1.57; C 2.73 6.97 2.17"}}], "denser_layers": "The search stopped once further copies bound over 3.5 eV more weakly than a lone one on PET-MAD. Beyond 11 in the cell further copies are unbound against CH3(g) in every method, so those rows are forced packings. A real layer may saturate well before that, or take up more by rebuilding the face further.", "whether_the_methods_agree_on_further_copies": {"margin_eV": 0.05, "on_each_member's_sign": {"agree": 7, "disagree": 2}, "on_each_pair's_order": {"agree": 28, "disagree": 0, "too_close_to_tell": 8}}, "doubts": ["Some of these results are doubtful; see the notes after them."], "notes_on_the_results": {"doubts": ["With 13 in the cell, atoms of the slab move by up to 1.3 Å, which the listed structures don't show. So those energies include a lifting of atoms or a rebuilding of the face, which wasn't searched for itself. They can lie several eV a cell above the lowest, so no further copy's energy is listed between such a row and the next."]}, "run_times": ["a search for a fragment's layers with the learned potential PET-MAD (120 atoms): 3,419 s on 16 vCPUs (AMD EPYC).", "anneals by molecular dynamics, and relaxations with a learned potential, and not DFT, 10 runs (68 to 116 atoms): 82 to 130 s each on one shared H100.", "relaxations with a learned potential, and not DFT, 10 runs (68 to 116 atoms): 1 to 2 s each on one shared H100.", "rev-vdW-DF2 relaxation of a slab in our DFT code, 43 runs (64 to 116 atoms): 21 to 249 s each on 16 vCPUs (AMD EPYC).", "rev-vdW-DF2 single point on a slab in our DFT code, with a search for lower electronic states, 12 runs (64 to 116 atoms): 12 to 281 s each on 16 vCPUs (AMD EPYC, Intel Xeon).", "r²SCAN+rVV10 single point on a slab in our DFT code, with a search for lower electronic states, 11 runs (64 to 116 atoms): 55 to 212 s each on 16 vCPUs (AMD EPYC, Intel Xeon).", "optB88-vdW single point on a slab in our DFT code, with a search for lower electronic states, 11 runs (64 to 116 atoms): 19 to 63 s each on 16 vCPUs (AMD EPYC).", "RPBE single point on a slab in our DFT code, with a search for lower electronic states, 11 runs (64 to 116 atoms): 16 to 48 s each on 16 vCPUs (AMD EPYC, Intel Xeon).", "rev-vdW-DF2 force constants of an adsorbate by finite differences in our DFT code, 10 runs (68 to 116 atoms): 313 to 704 s each on 16 vCPUs (AMD EPYC, Intel Xeon)."]}